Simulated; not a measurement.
{"formula": "K2GeBr4", "space_group": "Fdd2", "property": "Bader charges", "method": {"name": "r²SCAN+rVV10, with Bader's analysis of the density", "program": "our DFT code", "known_error": "In our tests on over 100 crystals, our DFT code's and VASP's mean charges of an element differed by 0.01 e in the median, and by about 0.3 e at most, in perchlorates, where our DFT code's match a calculation with all the electrons."}, "notes": ["Sites are numbered by element in the order of the structure's list, and are given only where an element's atoms differ by 0.05 e or more.", "A Bader charge is not an oxidation state: in a salt it's usually smaller, and in an alloy it also counts how the atoms share the space.", "Our own script averages the atoms' charges, and gives any maximum of the density on a bond between two like atoms of a non-metal or metalloid to those atoms.", "The remaining notes are on the crystal's structure and ground state.", "The gap of a halide in r²SCAN+rVV10 is typically 25 to 35% too narrow, by our tests."], "caution": "The crystal's structure or ground state is in some doubt; see the notes after the results.", "structure": {"cell": {"a": 14.421, "b": 12.462, "c": 10.461}, "sites": [["K", "16b", 0.0373, 0.193, 0], ["Ge", "8a", 0, 0, 0.3018], ["Br", "16b", 0.1053, 0.2004, 0.2942], ["Br", "16b", 0.1186, 0.4294, 0.9552]], "relaxed_in": "r²SCAN+rVV10", "starting_structure": "a calculated one from the Alexandria database"}, "values": {"mean_charges_e": {"K": 0.85, "Ge": 0.98, "Br": -0.67}, "charges_of_unlike_sites_e": {"Br1": -0.72, "Br2": -0.61}, "mean_basin_volumes_Å3": {"K": 21.5, "Ge": 20.2, "Br": 40.3}}, "ground_state": {"method": "r²SCAN+rVV10", "program": "our DFT code", "energy_above_hull_meV_per_atom": 41, "magnetic_order": "none"}, "notes_on_the_results": {"notes": ["The basins leave out 5% of the cell, where the density is under 0.001 electrons per bohr³.", "The remaining notes are on the crystal's structure and ground state.", "The crystal's relaxation moved far from the starting structure."]}, "run_times": {"this_property": ["Our DFT code, r²SCAN+rVV10 single point with Bader charges (14 atoms, 105 k-points): 34 s on 16 vCPUs (Intel Xeon)."]}}